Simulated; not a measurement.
{"formula": "Zr2Mn", "space_group": "P-3m1", "property": "relaxed structure and formation energy", "method": {"name": "r²SCAN", "program": "dft", "known_error": "On magnetic metals in our tests, it missed measured formation enthalpies by 0.08 eV per atom and volumes by 2% on average. Its competing phases and elements may have used any of our builds. Put on one zero, their energies agreed within 0.13 meV per atom in nine of ten, but about one magnetic run in fifty ended in another state."}, "notes": ["The hull is built from a list of measured and predicted phases of these elements, in the same method. Most of those were relaxed by a learned potential and then loosely by DFT, which in a few left the potential's cell as it was.", "In our tests the cohesive energies of 22 transition metals missed by 0.4 eV per atom on average, and a compound carries its elements' errors in proportion.", "The states at the Fermi level are averaged over about 0.1 eV.", "The formation energy is relative to ω-Zr (lower in r²SCAN than its usual form) and antiferromagnetic δ-Mn (lower in r²SCAN than its usual form).", "r²SCAN can give a metal moments that are too large, or that the real one lacks, and can choose the wrong order.", "r²SCAN's large moments on Mn made several metals' volumes over 5% too large in our tests."], "caution": "Some of these results are doubtful; see the notes after them.", "values": {"formation_energy_eV_per_atom": 0.083, "energy_above_hull_meV_per_atom": 169, "cohesive_energy_eV_per_atom": 4.79, "band_gap_eV": 0.0, "states_at_fermi_level_per_eV_per_atom": 0.67, "unenhanced_sommerfeld_coefficient_mJ_per_K2_per_mol_of_atoms": 1.59, "density_g_per_cm3": 6.47, "volume_Å3_per_atom": 20.31, "magnetic_order": "antiferromagnetic", "kind_of_order_is_decided_in_this_method": true, "net_moment_μB_per_formula_unit": 0.0, "dimensions_of_bonding": 3, "is_polar": false, "nearest_neighbours_Å": {"Zr–Mn": 2.9}, "neighbours": {"Zr": "3 Mn at 2.90 Å and 8 Zr (2 at 3.04, 3 at 3.09 and 3 at 3.25 Å)", "Mn": "6 Zr at 2.90 Å and 2 Mn at 3.04 Å"}, "lowest_mixture_of_other_formulas": [{"formula": "ZrMn2", "space_group": "P6_3/mmc", "share_of_atoms": 0.5, "formation_energy_eV_per_atom": -0.171, "structure_is_from": "the Materials Project"}, {"formula": "Zr", "share_of_atoms": 0.5}], "energy_above_that_mixture_meV_per_atom": 169}, "structure": {"cell": {"a": 4.811, "c": 3.041}, "sites": [["Zr", "2d", "1/3", "2/3", 0.2773], ["Mn", "1a", 0, 0, 0]], "relaxed_in": "r²SCAN", "before_relaxation": {"source": "a guess, made by putting other elements into a known structure and scaling its cell", "space_group": "P-3m1", "cell": {"a": 4.588, "c": 2.976}, "sites": [["Zr", "2d", "1/3", "2/3", 0.2962], ["Mn", "1a", 0, 0, 0]]}}, "notes_on_the_results": {"notes": ["DFT reaches this structure both by itself and after a learned potential has taken the relaxation's first steps. No distortion of lower symmetry was looked for, except any that an order of spins or orbitals brings, so the crystal may be unstable against one.", "Another structure of this formula, one built by analogy in space group Fd-3m, lies 115 meV per atom below the crystal. That structure has a formation energy of −0.032 eV per atom and 20.2 Å³ per atom, and is listed with 24 atoms in its primitive cell. On its own mesh of k-points, that structure's gap is zero in r²SCAN.", "Against the structure on which the magnetic orders were first compared, the lowest one's relaxation strains the crystal by up to 1.2% and shifts atoms by up to 0.10 Å."]}, "run_times": {"relaxation_and_ground_state": ["The learned potential PET-OMat, first guess at the structure, which DFT may not use (3 atoms): 13 s on 4 vCPUs (AMD EPYC).", "r²SCAN single point, 3 runs (3 atoms, spin-polarised): from 6 s (189 k-points) to 11 s (832 k-points, light settings) on 4 vCPUs (AMD EPYC), summing to 25 s.", "r²SCAN relaxation, 3 runs (3 atoms, spin-polarised): from 11 s (252 k-points, 8 steps) to 18 s (900 k-points, 9 steps) on 4 vCPUs (AMD EPYC), summing to 42 s.", "r²SCAN relaxation, 3 runs (spin-polarised): from 12 s (6 atoms, 320 k-points, 6 steps) to 20 s (3 atoms, 4,224 k-points, 5 steps) on 16 vCPUs (AMD EPYC), summing to 45 s.", "r²SCAN single point, 6 runs (spin-polarised): from 9 s (3 atoms, 832 k-points, light settings) to 16 s (6 atoms, 800 k-points) on 4 vCPUs (AMD EPYC), summing to 66 s.", "r²SCAN single point, 4 runs (spin-polarised, light settings): from 8 s (6 atoms, 416 k-points) to 14 s (12 atoms, 256 k-points) on 16 vCPUs (AMD EPYC), summing to 41 s.", "r²SCAN single point with band energies (6 atoms, 800 k-points, bands at 227 k-points, spin-polarised): 12 s on 16 vCPUs (AMD EPYC).", "Together these used 36 vCPU-minutes."]}}